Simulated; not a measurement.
{"material": "amorphous Si₇₂Y₂₈ oxynitride with 42% N", "family": "silicate glasses and oxynitrides", "design": {"base": "Si", "second": "Y", "second_percent": 28, "third": null, "third_percent": 0, "fourth": null, "fourth_percent": 0, "nitrogen": 42}, "nominal_atomic_percent": {"N": 25.45, "O": 35.14, "Si": 28.38, "Y": 11.04}, "method": "The learned potential PET-MAD-S 1.6 cooled 6 melts of about 100 atoms (starting temperature 3900 to 4400 K) at 86 to 97 K/ps, with its pressure corrected to DFT's, to 45% of their starting temperature, and then to 300 K in a few ps. r²SCAN+rVV10 then relaxed each glass's atoms and volume at 0 K. Springs kept the hot anions from pairing. So fast a quench leaves more disorder than a real glass has, and the composition may really crystallise or unmix. VASP then calculated the cells in r²SCAN+rVV10 at one k-point, without spin. A cell counts as relaxed if no force is over 0.15 eV/Å. A learned potential proposes how the ions follow a strain or a field, and directions in which it slides are pinned. That can leave one cell's modulus a fifth too high. The moduli are Voigt's averages, an upper bound. Neighbours are counted within 1.32 times the cation's usual distance to its three nearest anions, and their means are over the cations. The mean bond length averages each kind of bond's median. The formation energy is from the elements' crystals and molecules, whose runs had their own cutoff and k-meshes, with no correction. The electrons' responses are plain r²SCAN's. The spectrum is of independent electrons on a finer mesh, with the empty bands raised by HSE06's shift. Tauc's line is fitted where α is 30,000 to 200,000 per cm, and no gap is given where it ends well below the cells' lowest transitions. The index is at 633 nm, from ε∞ in a finite field, with that spectrum's dispersion.", "check_against_measurements": {"summary": "Against measurements on dense films and bulk glasses of oxides and oxynitrides, this method's mean error, and its root-mean-square error in a change, were: density 1% low and 5% (45 cases); Young's modulus 18% low and 21% (29 cases); index 1% high and 3% (34 cases); dielectric constant κ 3% low and 37% (76 cases); Tauc gap 13% low and 23% (31 cases, and 1 with no value). Over amorphous materials of all sorts, they were 1% high and 2% for 50 bond lengths, and 1% high and 13% for 53 coordination numbers. No formation energy or thermal conductivity was compared.", "properties": {"density": {"bar": "met", "least_change_taken_as_resolved": "12%"}, "Young's modulus": {"bar": "missed, with an error in a change of 21% (23% among films), against a bar of 11% and 64% for predicting no change", "least_change_taken_as_resolved": "26%"}, "refractive index": {"bar": "missed, with an error in a change of 4.1% among films, against a bar of 3.5% and 19% for predicting no change", "least_change_taken_as_resolved": "7%"}, "dielectric constant κ": {"bar": "missed, with an error in a change of 37% (45% among films), against a bar of 15% and 90% for predicting no change", "least_change_taken_as_resolved": "45%"}, "Tauc gap": {"bar": "missed, with an error in a change of 23%, against a bar of 9% and 39% for predicting no change", "least_change_taken_as_resolved": "26%"}, "mean bond length": {"bar": "missed, with an error in a change of 2.7% among films, against a bar of 2% and 22% for predicting no change", "least_change_taken_as_resolved": "4%"}, "mean coordination number": {"bar": "missed, with an error in a change of 13% (15% among films), against a bar of 10% and 69% for predicting no change", "least_change_taken_as_resolved": "17%"}}}, "density_g_per_cm3": {"mean": 3.522, "standard_error": 0.02, "cells": 6}, "youngs_modulus_gpa": {"mean": 132.677, "standard_error": 3.215, "cells": 6}, "refractive_index": {"mean": 1.866, "standard_error": 0.005, "cells": 4}, "static_dielectric_constant": {"mean": 9.69, "standard_error": 0.219, "cells": 4}, "tauc_gap_ev": {"mean": 4.858, "standard_error": 0.034, "cells": 4}, "mean_coordination": {"mean": 4.703, "standard_error": 0.025, "cells": 6}, "mean_bond_length_angstrom": {"mean": 1.957, "standard_error": 0.005, "cells": 6}, "formation_energy_ev_per_atom": {"mean": -2.368, "standard_error": 0.009, "cells": 6}, "reuss_lower_bound_on_youngs_modulus_gpa": 125.719, "neighbours": {"N": {"Si": {"number": 2.349, "median_distance_angstrom": 1.718}, "Y": {"number": 1.066, "median_distance_angstrom": 2.456}}, "O": {"Si": {"number": 1.531, "median_distance_angstrom": 1.648}, "Y": {"number": 1.27, "median_distance_angstrom": 2.344}}, "Si": {"N": {"number": 2.1, "median_distance_angstrom": 1.718}, "O": {"number": 1.9, "median_distance_angstrom": 1.648}}, "Y": {"N": {"number": 2.455, "median_distance_angstrom": 2.456}, "O": {"number": 4.061, "median_distance_angstrom": 2.344}}}, "spectrum": {"note": "Near and below the gap it includes the defect states that so fast a quench leaves.", "photon_energy_ev": [3.9, 4.4, 4.9, 5.4, 5.9, 6.4, 6.9, 7.4, 7.9], "epsilon_2": [0.0, 0.013, 0.064, 0.201, 0.527, 0.976, 1.53, 2.078, 2.659]}, "notes_on_the_results": {"remarks": ["HSE06's highest filled and lowest empty levels at Γ, which may be a defect's, lie 4.12, 4.42, 4.58, 4.21 eV apart in the cells. It puts the six levels on each side of the gap 0.98 eV further apart, on average, than r²SCAN does.", "Tauc's line is fitted to the cells' mean r²SCAN spectrum of independent electrons, raised by that much, where α is 30,000 to 200,000 cm⁻¹. α first reaches 10,000 cm⁻¹ at 5.00 eV and 100,000 cm⁻¹ at 6.15 eV.", "The cells' own indices are 1.856, 1.879, 1.864, 1.866, and those cells' mean density is 3.517 g/cm³."]}, "run_times": ["melt and quench on the learned potential PET-MAD-S 1.6 (with VASP's single points, to correct its pressure), 6 runs (99 to 104 atoms): 6,205 to 6,941 s each on 4 vCPUs (AMD EPYC).", "r²SCAN+rVV10 relaxation in VASP, 6 runs (99 to 104 atoms): 302 to 977 s each on 16 vCPUs (AMD EPYC).", "r²SCAN response to a field in VASP, 4 runs (99 to 104 atoms): 652 to 1,578 s each on 16 vCPUs (AMD EPYC, Intel Xeon).", "r²SCAN+rVV10 force constants in VASP, 4 runs (99 to 104 atoms): 373 to 733 s each on 16 vCPUs (AMD EPYC).", "r²SCAN+rVV10 elastic constants in VASP, 6 runs (99 to 104 atoms): 564 to 1,020 s each on 16 vCPUs (AMD EPYC, Intel Xeon).", "HSE06 levels in VASP, 4 runs (99 to 104 atoms): 190 to 262 s each on 16 vCPUs (AMD EPYC).", "r²SCAN optical spectrum in VASP, 4 runs (99 to 104 atoms): 603 to 682 s each on 16 vCPUs (AMD EPYC, Intel Xeon)."]}